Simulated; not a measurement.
{"formula": "Sr3CuSb2O9", "space_group": "C2/m", "property": "electric field gradients and quadrupole couplings", "method": {"name": "r²SCAN+U (U = 3 eV on Cu)", "program": "dft", "known_error": "In our tests on 74 crystals, none a known magnet or with a U, 83 quadrupole couplings lay typically 10% from the measured ones, but small ones can be far off, and in four salts with nearly degenerate d orbitals Fe's Mössbauer splittings were mostly 1.6 to 3 times too large."}, "notes": ["The gradients are for atoms at rest. Vzz is the tensor's principal value of largest size. A coupling is the size of eQVzz/h, for the isotope's tabulated quadrupole moment Q (Stone, IAEA, INDC(NDS)-0833, 2021). A site's number counts its element's sites in the structure's order.", "Spin–orbit coupling is left out, which can move the gradients at and beside Sb. In our tests it moved some heavy elements' by next to nothing, and Bi's in Bi₂Se₃ by over half.", "The gradients are those of the magnetic state, whose order, uneven filling of the orbitals or slight distortion can give a site a gradient or an asymmetry that the structure's symmetry forbids. Where it makes a site's atoms differ, the largest is given. An NQR line leaves out the hyperfine field of that order, which would split it.", "The remaining notes are on the crystal's structure and ground state.", "In our tests on ten oxides and oxychlorides of divalent Cu, the gap in r²SCAN with a U missed measured ones by 0.4 eV on average, and was from 1.0 too narrow to 0.4 too wide.", "r²SCAN+U can choose the wrong magnetic order, or give one to a crystal that really has none.", "With a U, an order of the d orbitals can distort a crystal far more than it really does."], "caution": "The crystal's structure or ground state is in some doubt; see the notes after the results.", "structure": {"cell": {"a": 9.707, "b": 5.688, "c": 6.965, "beta": 92.54}, "sites": [["Sr", "2a", 0, 0, 0], ["Sr", "4i", 0.3363, 0, 0.3459], ["Cu", "2c", 0, 0, 0.5], ["Sb", "4i", 0.3259, 0, 0.8267], ["O", "2b", 0, 0.5, 0], ["O", "4e", 0.25, 0.25, 0], ["O", "4i", 0.1458, 0, 0.6951], ["O", "8j", 0.1029, 0.2567, 0.3334]], "relaxed_in": "r²SCAN+U (U = 3 eV on Cu)", "starting_structure": "a calculated one from the Alexandria database"}, "values": {"sites": {"Sr1": {"Vzz_1e21_V_per_m2": -7.46, "asymmetry": 0.08, "isotope": "87Sr", "quadrupole_coupling_size_MHz": 55.0, "highest_NQR_line_MHz": 9.17}, "Sr2": {"Vzz_1e21_V_per_m2": 2.54, "asymmetry": 0.33, "isotope": "87Sr", "quadrupole_coupling_size_MHz": 18.7, "highest_NQR_line_MHz": 3.09}, "Cu": {"Vzz_1e21_V_per_m2": 24.0, "asymmetry": 0.1, "Vzz_axis": "towards a neighbouring O", "isotope": "63Cu", "quadrupole_coupling_size_MHz": 128, "highest_NQR_line_MHz": 64.0}, "Sb": {"Vzz_1e21_V_per_m2": 5.32, "asymmetry": 0.62, "isotope": "121Sb", "quadrupole_coupling_size_MHz": 69.9, "highest_NQR_line_MHz": 19.7}, "O1": {"Vzz_1e21_V_per_m2": 12.3, "asymmetry": 0.0, "isotope": "17O", "quadrupole_coupling_size_MHz": 7.63, "highest_NQR_line_MHz": 2.29}, "O2": {"Vzz_1e21_V_per_m2": 12.4, "asymmetry": 0.09, "isotope": "17O", "quadrupole_coupling_size_MHz": 7.69, "highest_NQR_line_MHz": 2.3}, "O3": {"Vzz_1e21_V_per_m2": 11.1, "asymmetry": 0.01, "isotope": "17O", "quadrupole_coupling_size_MHz": 6.85, "highest_NQR_line_MHz": 2.05}, "O4": {"Vzz_1e21_V_per_m2": 9.9, "asymmetry": 0.01, "isotope": "17O", "quadrupole_coupling_size_MHz": 6.13, "highest_NQR_line_MHz": 1.84}}}, "ground_state": {"method": "r²SCAN+U", "program": "dft", "energy_above_hull_meV_per_atom": 43, "magnetic_order": "antiferromagnetic"}, "notes_on_the_results": {"notes": ["By Löwdin's projections, Cu's d orbitals hold 9.20 electrons, and dxy + dx²−y² − (dxz + dyz)/2 − dz² is +0.73, with z along the axis of Vzz. These counts move charge from anions to cations, so they compare only between sites with like neighbours, and to about 0.03 electron. A positive imbalance makes Vzz more positive, but uneven p orbitals, which aren't counted, often outweigh it.", "The remaining notes are on the crystal's structure and ground state.", "The crystal's relaxation began in space group P-3m1 with 15 atoms in the primitive cell, and didn't keep that symmetry.", "The electrons with a U may settle in several states, and this is the lowest that a search found in this cell."]}, "run_times": {"this_property": ["r²SCAN+U single point with electric field gradients (30 atoms, 120 k-points, spin-polarised): 57 s on 16 vCPUs (AMD EPYC).", "r²SCAN+U single point (30 atoms, 120 k-points, spin-polarised): 77 s on 16 vCPUs (AMD EPYC).", "Together these used 36 vCPU-minutes."]}}